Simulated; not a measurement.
{"material": "amorphous Si₆₉Al₁₆Ti₁₅ oxide", "nominal_atomic_percent": {"Al": 5.48, "O": 65.75, "Si": 23.63, "Ti": 5.14}, "how_its_cells_were_made": "The learned potential PET-MAD-S 1.6 cooled 6 melts of about 102 atoms (starting temperature 4000 to 4500 K) at 87 to 98 K/ps, with its pressure corrected to DFT's, to 45% of their starting temperature, and then to 300 K in a few ps. VASP, in r²SCAN+rVV10 without spin, then relaxed each glass's atoms and volume at 0 K. Springs kept the hot anions from pairing. So fast a quench leaves more disorder than a real glass has, and the composition may really crystallise or unmix.", "cell": "Number 1 of 6. One cell's values scatter about the glass's.", "atoms_in_the_cell": {"Al": 6, "O": 67, "Si": 24, "Ti": 5}, "structure": {"method": "A learned potential's quench, last relaxed in r²SCAN+rVV10 by our DFT code.", "cubic_cell_side_angstrom": 11.513, "positions_angstrom": {"Al": [[9.22, 5.37, 5.04], [8.07, 2.69, 3.87], [10.46, 4.86, 7.48], [3.57, 8.37, 1.81], [0.55, 1.97, 2.24], [10.85, 2.49, 8.5]], "O": [[9.59, 3.53, 4.55], [9.61, 10.6, 6.98], [0.52, 2.31, 4.22], [7.91, 8.5, 1.03], [6.91, 2.7, 5.11], [3.51, 2.49, 8.82], [3.22, 0.22, 7.63], [2.03, 9.76, 9.0], [9.86, 4.32, 1.41], [3.91, 11.27, 0.55], [5.28, 4.89, 3.64], [4.19, 2.32, 0.64], [0.2, 6.19, 1.67], [3.76, 2.8, 3.53], [9.6, 3.73, 8.8], [2.16, 1.36, 10.86], [8.74, 9.23, 10.22], [10.38, 8.46, 5.43], [9.96, 1.19, 5.52], [4.57, 9.24, 9.71], [8.86, 10.99, 0.89], [2.94, 0.36, 4.7], [2.51, 9.58, 6.37], [10.68, 1.06, 1.87], [6.8, 6.38, 2.11], [0.0, 4.98, 10.96], [5.2, 1.67, 6.86], [0.88, 7.1, 3.96], [7.56, 3.88, 2.56], [3.11, 9.58, 3.03], [0.03, 5.68, 8.51], [7.4, 2.65, 7.73], [1.72, 6.94, 10.16], [0.83, 7.81, 7.02], [2.6, 4.96, 4.03], [0.77, 3.56, 1.62], [8.7, 4.85, 6.87], [0.88, 2.8, 9.09], [7.49, 0.44, 6.24], [5.19, 4.48, 10.85], [10.56, 8.43, 2.63], [5.31, 8.44, 1.27], [3.12, 8.71, 0.16], [6.59, 10.35, 11.25], [3.29, 6.99, 2.76], [3.74, 4.68, 1.56], [2.66, 3.94, 10.75], [7.7, 4.53, 11.5], [7.56, 5.59, 4.58], [7.13, 4.97, 9.06], [10.59, 6.03, 6.13], [9.8, 7.88, 7.95], [2.09, 1.18, 2.02], [6.48, 6.77, 11.04], [9.95, 6.05, 3.62], [0.65, 11.26, 7.31], [8.55, 2.15, 0.66], [2.95, 7.21, 5.41], [2.78, 2.5, 6.27], [8.35, 1.25, 3.01], [11.07, 3.23, 6.73], [10.92, 9.88, 9.15], [10.25, 0.93, 8.7], [3.29, 7.58, 8.04], [10.69, 7.43, 10.33], [0.55, 10.43, 4.17], [8.98, 10.55, 4.43]], "Si": [[8.09, 4.04, 8.14], [10.73, 2.56, 5.25], [6.73, 1.87, 6.46], [2.1, 10.62, 7.65], [0.28, 6.25, 9.99], [10.01, 8.58, 9.44], [3.07, 1.12, 0.7], [3.84, 4.37, 3.14], [8.44, 3.69, 1.09], [6.64, 7.52, 0.99], [11.09, 6.91, 2.97], [6.78, 5.28, 3.27], [6.59, 5.21, 10.58], [2.4, 6.59, 4.01], [10.72, 11.06, 8.08], [2.25, 2.64, 9.86], [2.43, 7.9, 6.76], [8.94, 11.44, 5.78], [3.69, 1.75, 7.41], [10.79, 7.56, 6.69], [9.11, 0.92, 1.61], [8.07, 9.82, 0.08], [3.96, 3.86, 0.19], [11.39, 4.74, 1.03]], "Ti": [[4.82, 9.86, 11.33], [2.3, 10.23, 4.42], [10.46, 9.55, 4.04], [2.5, 2.07, 4.56], [2.88, 8.34, 9.76]]}}, "density": {"method": "The volume that VASP's r²SCAN+rVV10 gave after the learned potential's quench.", "known_error": "It was 4% from the measured density (root mean square) in 45 oxide glasses and dense films.", "g_per_cm3": 2.34}, "thermal_conductivity": {"method": "Calculated by the harmonic theory of Allen and Feldman, in r²SCAN+rVV10 without spin, by our plane-wave PAW DFT code. That relaxed the cell's atoms again at its volume, to 0.003 eV/Å, and found its force constants by perturbation theory, at 500 eV and Γ. They were interpolated to 4×4×4 wavevectors, with the long-ranged forces of the Born charges. A mode's diffusivity sums its couplings to the others by the heat flux, and we gave that sum's delta function a Gaussian's standard deviation of 1.4 meV, which is four spacings of the lower half of the modes. The modes have Bose–Einstein statistics, and the structure is frozen at every temperature. Anharmonicity, the long free paths of sound waves, any electrons' heat and a film's interfaces are left out.", "known_error": "It usually reads low, and it failed its check on films. For about 55 bulk oxide glasses at room temperature, it gave a median 0.8 of the measured value, and 0.65 to 1.1 for eight in ten. About a quarter of those were measured as diffusivities, which we multiplied by our own heat capacities. For 19 oxide and nitride films the median was 0.8 too, but that range was 0.5 to 1.6, and it predicted the changes between one laboratory's films no better than assuming none. In–Zn and In–Ga–Zn oxides read 0.45 to 0.75, and no oxide of Hf or Zr could be checked. Other temperatures are nearly unchecked, and the cold values can be much lower still, as Si₃N₄'s was at 100 K.", "cautions": ["Some of these results are doubtful; see the notes after them."], "at_300_k_w_per_m_k": 0.834, "along_x_y_and_z_at_300_k_w_per_m_k": [0.884, 0.832, 0.786], "by_temperature_w_per_m_k": {"100 K": 0.417, "150 K": 0.577, "200 K": 0.689, "250 K": 0.771, "300 K": 0.834, "400 K": 0.921, "500 K": 0.975, "600 K": 1.01}, "notes_on_the_results": {"cautions": ["In this cell, some interpolated modes away from Γ are imaginary, and are left out."]}}, "dielectric_response": {"method": "Perturbation theory in r²SCAN+rVV10 by our DFT code, on a shifted 2×2×2 mesh, with the ions' part from the harmonic modes at Γ. One soft mode can dominate that part in a cell.", "known_error": "These weren't themselves checked against measurements. In 356 oxide cells both constants were a median 2% above those of a method in VASP, whose static constant erred by about 25% against measured oxides. That one was 1.6 to 1.8 times too high for five of nine films with much La or Zr, and only 0.4 to 0.6 of the four highest measured constants, those of Nb₂O₅, SrTa₂O₆, LaLuO₃ and a bismuth borate.", "electronic_dielectric_constant": 2.38, "static_dielectric_constant": 5.06, "mean_born_charges_e": {"Al": 2.73, "O": -1.72, "Si": 3.32, "Ti": 3.85}}, "run_times": ["r²SCAN+rVV10 relaxation, perturbation theory with a field and Allen–Feldman sums in our DFT code (102 atoms): 468 s on 16 vCPUs (AMD EPYC)."]}